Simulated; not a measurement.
{"formula": "CH3Cl3Sn", "space_group": "Pnma", "property": "electric field gradients and quadrupole couplings", "method": {"name": "r²SCAN+rVV10", "program": "dft", "known_error": "In our tests on 74 crystals, 83 quadrupole couplings of various elements lay typically 10% from the measured ones, and within 25% four times in five, though small ones can be far off."}, "notes": ["The gradients are for atoms at rest. Vzz is the tensor's principal value of largest size. A coupling is the size of eQVzz/h, for the isotope's tabulated quadrupole moment Q (Stone, IAEA, INDC(NDS)-0833, 2021). A site's number counts its element's sites in the structure's order.", "Spin–orbit coupling is left out, which can move the gradients at and beside Sn. In our tests it moved some heavy elements' by next to nothing, and Bi's in Bi₂Se₃ by over half.", "Our tests had no ²H. Where water or a CH₃, NH₃ or NH₄ group turns, a measured coupling is an average, and can be far smaller.", "The remaining notes are on the crystal's structure and ground state.", "In a crystal of molecules, the gap in r²SCAN+rVV10 was typically 35 to 45% narrower than by G₀W₀ in our tests."], "structure": {"cell": {"a": 6.317, "b": 9.497, "c": 10.169}, "sites": [["Sn", "4c", -0.0002, 0.25, 0.0249], ["C", "4c", 0.1647, 0.25, 0.477], ["H", "4c", 0.115, 0.25, 0.3746], ["H", "8d", 0.1127, 0.1555, 0.5278], ["Cl", "4c", 0.197, 0.25, 0.8322], ["Cl", "8d", 0.149, 0.0633, 0.1455]], "relaxed_in": "r²SCAN+rVV10", "starting_structure": "a measured one from the Crystallography Open Database"}, "values": {"sites": {"Sn": {"Vzz_1e21_V_per_m2": -26.5, "asymmetry": 0.18}, "C": {"Vzz_1e21_V_per_m2": 2.36, "asymmetry": 0.01}, "H1": {"Vzz_1e21_V_per_m2": 2.85, "asymmetry": 0.01, "isotope": "2H", "quadrupole_coupling_size_MHz": 0.197, "highest_NQR_line_MHz": 0.149}, "H2": {"Vzz_1e21_V_per_m2": 2.85, "asymmetry": 0.01, "isotope": "2H", "quadrupole_coupling_size_MHz": 0.197, "highest_NQR_line_MHz": 0.148}, "Cl1": {"Vzz_1e21_V_per_m2": 22.3, "asymmetry": 0.01, "Vzz_axis": "towards a neighbouring Sn", "isotope": "35Cl", "quadrupole_coupling_size_MHz": 44.0, "highest_NQR_line_MHz": 22.0}, "Cl2": {"Vzz_1e21_V_per_m2": 19.4, "asymmetry": 0.11, "Vzz_axis": "towards a neighbouring Sn", "isotope": "35Cl", "quadrupole_coupling_size_MHz": 38.4, "highest_NQR_line_MHz": 19.2}}}, "ground_state": {"method": "r²SCAN+rVV10", "program": "dft", "energy_above_hull_meV_per_atom": 42, "magnetic_order": "none"}, "notes_on_the_results": {"notes": ["By Löwdin's projections, Cl1's p orbital along the axis of Vzz holds 1.55 electrons, and the two across it 1.93 each on average; Cl2's p orbital along the axis of Vzz holds 1.58 electrons, and the two across it 1.93 each on average. These counts move charge from anions to cations, so they compare only between sites with like neighbours, and to about 0.03 electron. In our tests such counts followed large changes of a gradient, but not always those of about 10%.", "The remaining notes are on the crystal's structure and ground state.", "Its volume ends 6% smaller than in the measured structure from which it began. The calculation leaves out thermal and zero-point expansion."]}, "run_times": {"this_property": ["r²SCAN+rVV10 single point with electric field gradients (32 atoms, 72 k-points): 11 s on 16 vCPUs (AMD EPYC).", "r²SCAN+rVV10 single point (32 atoms, 72 k-points): 16 s on 16 vCPUs (AMD EPYC).", "Together these used 7.2 vCPU-minutes."]}}